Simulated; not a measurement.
{"material": "amorphous SiO₂/largely crystalline HfO₂ with an oxide layer of 75% Sc and 25% Mo", "family": "dipole layers between amorphous silica and largely crystalline hafnia", "design": {"dopant": "Sc", "codopant": "Mo", "share": 25}, "added_cations_1e14_per_cm2": {"Mo": 1.81, "Sc": 5.44}, "method": "Learned potentials made this structure. NEP89 quenched the two films, and PET-MAD relaxed them, and then, with every mass set to 25 u, melted the middle of the stack at 5000 K, held it at 3200 K for 4.5 ps, cooled it to 1400 K in 9 ps and then to 100 K, and relaxed it. r²SCAN at 500 eV (PAW, Γ point, dipole correction) then relaxed it for up to 12 steps, towards 0.12 eV/Å. Atoms tagged 0 stayed where the potentials put them, and those tagged 2 moved as one body. The undoped stacks' and crystalline oxides' values were calculated beforehand in the DFT code, with the same PAW files. A threshold shift is the vacuum step of a blank, which is the same stack with a layer of HfO₂, less this stack's.", "check_against_measurements": "This method missed its check: for six elements, differences between mean shifts were 0.32 V off, where 0.25 was allowed and predicting no change gives 0.44. That supports a large change's direction, and not its size. The other quantities are unchecked. No measured shift was compared for Mo. Measured with Sc alone, in other stacks: −0.05 V for a whole film of its oxide, with fixed charge taken out (Adachi et al., ECS Transactions 11(4), 157, 2007).", "limits": "There is no silicon channel, gate metal or fixed charge, and the layer was put at the interface by hand. The potentials have no explicit long-range electrostatics. PET-MAD's energies favour large dipoles more than r²SCAN's do, so it probably exaggerates differences between layers. The slab's free faces can set its gap. The melt's height is fixed by an assumed volume for each oxide, which the added thickness mostly repeats.", "note": "This is one small glass. Its step scatters from glass to glass by 0.6 to 1.2 V, depending on the layer, so only the mean of many is a prediction. A state's shares are as the DFT code divides it among the atoms, and another division would give other shares.", "zero_of_the_shifts": "The blank only adds HfO₂ to HfO₂, which should shift nothing, yet its vacuum step lies 0.26 ± 0.05 V from that of the stack with no layer, for an unknown cause. So the zero of these shifts is unsure by about that much, and those from the blank were mostly more negative than the measured ones. This layer's mean shift is negative from the blank and positive from the stack with no layer, so the calculation doesn't show which way it moves a threshold.", "threshold_shift_of_all_cells_V": {"mean": -0.052, "standard_error": 0.078, "cells": 125, "mean_from_the_stack_with_no_layer": 0.204}, "r2SCAN": {"vacuum_step_hafnia_less_silica_eV": 0.152, "slab_gap_eV": 1.984, "highest_filled_state_shares": {"Si": 0.0, "O": 0.95, "Hf": 0.05, "Sc": 0.0, "Mo": 0.0}, "lowest_empty_state_shares": {"Si": 0.0, "O": 0.36, "Hf": 0.02, "Sc": 0.08, "Mo": 0.54}, "threshold_shift_V": -1.68, "largest_force_left_eV_per_angstrom": 0.1, "dopants": {"Mo": {"effective_coordination_number": 4.5, "oxygen_bond_angstrom": 1.846, "share_of_its_oxygens_on_Si": 0.1, "share_of_its_oxygens_on_Hf": 0.6}, "Sc": {"effective_coordination_number": 4.8, "oxygen_bond_angstrom": 2.06, "share_of_its_oxygens_on_Si": 0.44, "share_of_its_oxygens_on_Hf": 0.64}}, "Si_O_Si_bridges": 42, "oxygens_on_one_Si": 12, "O_O_bonds": 0}, "structure_from_the_learned_potentials": {"cell_angstrom": [10.5, 10.5, 29.0], "elements": "Si O O O O O O O O O Si O Si O O Si Si Si O O O O Si O O O O O Si O O Si O O O Si Si O O O O O O O O Si O Si O O Si Si Si O Si Si Si Si O O Si O O Si O O O Si O O Si O O O Hf Hf Hf O O Hf Hf O O O O Hf O O O Hf O O Hf O O O Hf O O Hf Hf Hf O Hf O O O O Hf O Hf O O O Hf Hf O O O O Hf O Hf O Hf O O O O Hf O O O O O O O Hf O O O O Hf Hf O Sc O O Sc O O Sc Sc Sc O O O O O O Sc O Mo Mo O O O", "tags": "10111111100010110000100100100100111111000100100010111111100011001100011121121111111122221112121212122121122122222111212221212212122211211121122211111111111111111111111", "positions_angstrom": [[8.955, 5.931, 13.991], [1.604, 3.578, 8.538], [8.916, 1.709, 9.538], [0.53, 2.84, 10.77], [8.152, 5.72, 12.459], [8.09, 9.748, 9.821], [7.162, 0.134, 12.256], [5.536, 4.377, 10.156], [5.504, 9.599, 10.522], [5.848, 6.997, 8.9], [1.526, 3.075, 7.004], [8.261, 9.441, 5.273], [10.141, 1.517, 10.585], [1.726, 1.472, 6.939], [10.008, 7.144, 11.605], [0.83, 8.074, 11.739], [8.939, 3.014, 5.92], [4.393, 4.19, 6.946], [9.164, 0.213, 7.396], [5.529, 4.785, 5.888], [4.914, 1.563, 9.952], [5.599, 0.946, 6.102], [9.341, 0.075, 5.779], [0.5, 9.269, 12.733], [7.541, 5.536, 7.458], [2.897, 3.779, 6.341], [3.554, 5.21, 13.003], [0.413, 10.182, 5.517], [8.28, 0.438, 8.717], [2.08, 7.232, 12.412], [4.138, 5.215, 8.179], [7.196, 8.347, 5.906], [1.678, 5.176, 10.861], [9.19, 7.484, 14.391], [0.469, 0.32, 9.891], [8.317, 1.003, 13.066], [1.554, 9.729, 9.397], [1.931, 3.535, 15.2], [1.435, 9.415, 7.757], [3.192, 10.084, 5.869], [8.231, 4.339, 5.216], [9.552, 1.222, 12.061], [5.116, 2.912, 7.642], [6.744, 0.899, 8.432], [8.288, 6.564, 9.726], [7.1, 5.345, 5.898], [7.702, 2.66, 6.943], [7.386, 6.855, 8.402], [2.952, 10.295, 10.004], [7.171, 6.848, 5.218], [1.729, 3.715, 10.153], [4.894, 5.772, 9.49], [4.764, 2.988, 10.684], [5.365, 2.793, 12.161], [4.507, 0.033, 9.647], [8.466, 6.905, 11.302], [7.024, 9.534, 11.057], [1.708, 10.411, 6.5], [7.702, 8.119, 7.435], [9.097, 1.572, 5.128], [5.485, 9.11, 14.959], [6.728, 8.136, 15.063], [4.488, 10.1, 8.098], [6.295, 1.896, 7.24], [1.233, 8.37, 10.192], [3.442, 0.99, 14.478], [5.653, 8.899, 5.923], [4.717, 10.113, 6.489], [10.487, 3.394, 6.43], [3.173, 3.201, 10.643], [2.839, 5.937, 11.748], [3.95, 6.403, 10.631], [4.652, 5.966, 23.872], [4.445, 6.31, 15.853], [7.83, 0.38, 16.532], [6.091, 9.47, 22.345], [3.662, 4.663, 15.008], [1.964, 6.072, 15.323], [1.48, 0.168, 17.796], [10.469, 9.403, 18.356], [5.007, 5.766, 17.776], [3.444, 2.484, 19.427], [6.421, 5.956, 20.194], [3.791, 5.19, 19.214], [2.21, 5.968, 23.821], [0.84, 2.469, 22.34], [9.903, 9.468, 23.872], [4.976, 0.719, 22.054], [1.205, 4.75, 17.698], [4.819, 2.522, 18.061], [6.428, 9.496, 20.142], [10.225, 7.719, 22.057], [4.938, 9.613, 18.06], [4.977, 7.718, 22.059], [9.584, 5.959, 16.607], [10.226, 4.219, 22.056], [10.364, 6.222, 18.543], [2.21, 2.469, 23.813], [1.751, 9.234, 15.334], [8.757, 4.217, 23.449], [6.094, 2.468, 22.35], [8.099, 4.308, 16.847], [9.903, 5.968, 23.872], [7.374, 0.705, 19.756], [0.761, 9.784, 20.166], [4.976, 4.217, 22.058], [2.252, 0.716, 21.858], [4.478, 8.702, 13.772], [0.842, 5.969, 22.346], [2.21, 9.472, 23.819], [3.504, 4.216, 23.446], [7.461, 2.471, 23.828], [7.504, 4.214, 21.865], [8.863, 0.46, 18.508], [2.17, 4.204, 19.709], [7.034, 7.671, 19.381], [7.504, 0.724, 21.865], [0.874, 5.71, 20.194], [7.503, 7.718, 21.864], [4.651, 9.468, 23.869], [3.504, 0.717, 23.444], [3.792, 10.168, 19.507], [6.091, 5.967, 22.348], [6.283, 4.038, 18.032], [3.505, 7.717, 23.447], [7.461, 9.472, 23.819], [6.1, 0.164, 15.127], [2.254, 4.22, 21.86], [9.018, 7.771, 18.983], [8.756, 7.718, 23.448], [9.905, 2.467, 23.869], [10.225, 0.718, 22.054], [7.071, 6.324, 17.541], [7.762, 5.124, 14.83], [4.652, 2.466, 23.872], [6.434, 2.442, 20.156], [1.067, 2.482, 20.208], [2.168, 0.745, 19.717], [7.461, 5.969, 23.821], [0.912, 7.755, 17.93], [7.01, 9.101, 17.555], [2.254, 7.718, 21.863], [0.841, 9.468, 22.344], [8.757, 0.718, 23.448], [3.778, 1.037, 17.055], [7.338, 4.254, 19.848], [8.788, 0.266, 14.432], [5.324, 3.527, 14.564], [5.286, 1.634, 13.905], [8.914, 4.515, 18.724], [6.15, 0.866, 18.082], [8.092, 7.646, 16.355], [3.124, 7.75, 14.914], [6.716, 4.104, 13.26], [5.059, 7.668, 18.587], [9.908, 3.487, 16.138], [7.705, 2.328, 16.518], [10.324, 5.104, 14.112], [0.952, 1.224, 15.476], [7.529, 2.355, 13.482], [10.224, 9.277, 14.541], [7.419, 8.086, 11.658], [0.707, 4.65, 15.83], [2.38, 0.424, 15.86], [4.037, 3.937, 16.88], [4.309, 9.043, 16.199], [9.395, 9.379, 16.472]]}, "structure_after_r2SCAN": {"cell_angstrom": [10.5, 10.5, 29.0], "elements": "Si O O O O O O O O O Si O Si O O Si Si Si O O O O Si O O O O O Si O O Si O O O Si Si O O O O O O O O Si O Si O O Si Si Si O Si Si Si Si O O Si O O Si O O O Si O O Si O O O Hf Hf Hf O O Hf Hf O O O O Hf O O O Hf O O Hf O O O Hf O O Hf Hf Hf O Hf O O O O Hf O Hf O O O Hf Hf O O O O Hf O Hf O Hf O O O O Hf O O O O O O O Hf O O O O Hf Hf O Sc O O Sc O O Sc Sc Sc O O O O O O Sc O Mo Mo O O O", "tags": "10111111100010110000100100100100111111000100100010111111100011001100011121121111111122221112121212122121122122222111212221212212122211211121122211111111111111111111111", "positions_angstrom": [[8.841, 5.859, 13.862], [1.604, 3.578, 8.538], [8.915, 1.705, 9.527], [0.445, 2.936, 10.755], [8.036, 5.662, 12.333], [8.119, 9.714, 9.771], [7.162, 0.168, 12.128], [5.457, 4.373, 10.191], [5.521, 9.56, 10.475], [5.848, 6.997, 8.9], [1.526, 3.075, 7.004], [8.261, 9.441, 5.273], [10.147, 1.555, 10.572], [1.726, 1.472, 6.939], [9.99, 7.016, 11.573], [0.737, 8.04, 11.667], [8.939, 3.014, 5.92], [4.393, 4.19, 6.946], [9.164, 0.213, 7.396], [5.529, 4.785, 5.888], [4.828, 1.535, 9.903], [5.599, 0.946, 6.102], [9.341, 0.075, 5.779], [0.338, 9.264, 12.582], [7.541, 5.536, 7.458], [2.897, 3.779, 6.341], [3.567, 5.245, 12.9], [0.413, 10.182, 5.517], [8.28, 0.438, 8.717], [2.032, 7.269, 12.344], [4.138, 5.215, 8.179], [7.196, 8.347, 5.906], [1.697, 5.234, 10.774], [9.087, 7.415, 14.219], [0.549, 0.417, 9.864], [8.266, 1.055, 12.971], [1.53, 9.721, 9.394], [1.818, 3.425, 14.985], [1.435, 9.415, 7.757], [3.192, 10.084, 5.869], [8.231, 4.339, 5.216], [9.566, 1.229, 12.036], [5.116, 2.912, 7.642], [6.744, 0.899, 8.432], [8.308, 6.55, 9.681], [7.1, 5.345, 5.898], [7.702, 2.66, 6.943], [7.386, 6.855, 8.402], [2.957, 10.146, 10.032], [7.171, 6.848, 5.218], [1.685, 3.746, 10.144], [4.878, 5.786, 9.487], [4.674, 2.952, 10.654], [5.258, 2.712, 12.118], [4.485, -0.018, 9.653], [8.441, 6.864, 11.26], [7.041, 9.519, 10.999], [1.708, 10.411, 6.5], [7.702, 8.119, 7.435], [9.097, 1.572, 5.128], [5.335, 9.016, 14.747], [6.579, 8.042, 14.839], [4.488, 10.1, 8.098], [6.295, 1.896, 7.24], [1.084, 8.359, 10.114], [3.301, 0.908, 14.26], [5.653, 8.899, 5.923], [4.717, 10.113, 6.489], [10.487, 3.394, 6.43], [3.089, 3.157, 10.647], [2.834, 5.999, 11.682], [3.939, 6.49, 10.578], [4.416, 5.909, 23.604], [4.27, 6.271, 15.734], [7.672, 0.298, 16.333], [5.855, 9.412, 22.077], [3.518, 4.61, 14.912], [1.806, 5.972, 15.115], [1.301, 0.118, 17.532], [10.311, 9.312, 18.123], [4.853, 5.705, 17.651], [3.242, 2.418, 19.236], [6.223, 5.881, 19.914], [3.62, 5.104, 19.054], [1.975, 5.911, 23.553], [0.605, 2.411, 22.072], [9.667, 9.41, 23.604], [4.74, 0.662, 21.786], [1.055, 4.655, 17.468], [4.659, 2.446, 17.915], [6.233, 9.443, 19.881], [9.989, 7.661, 21.789], [4.77, 9.525, 17.855], [4.742, 7.66, 21.79], [9.431, 5.871, 16.358], [9.991, 4.162, 21.788], [10.221, 6.15, 18.268], [1.975, 2.411, 23.545], [1.622, 9.152, 15.133], [8.521, 4.159, 23.181], [5.858, 2.41, 22.082], [7.939, 4.211, 16.625], [9.667, 5.91, 23.604], [7.18, 0.648, 19.512], [0.568, 9.724, 19.914], [4.741, 4.159, 21.79], [2.016, 0.658, 21.59], [4.335, 8.597, 13.562], [0.606, 5.911, 22.078], [1.975, 9.414, 23.55], [3.269, 4.158, 23.178], [7.226, 2.413, 23.56], [7.269, 4.156, 21.597], [8.682, 0.375, 18.296], [1.962, 4.134, 19.466], [6.89, 7.615, 19.166], [7.268, 0.666, 21.597], [0.669, 5.648, 19.939], [7.268, 7.66, 21.596], [4.416, 9.41, 23.601], [3.269, 0.659, 23.176], [3.602, 10.145, 19.25], [5.855, 5.909, 22.08], [6.129, 3.964, 17.798], [3.27, 7.659, 23.179], [7.225, 9.414, 23.55], [5.966, 0.062, 14.923], [2.019, 4.162, 21.591], [8.875, 7.696, 18.735], [8.52, 7.66, 23.18], [9.669, 2.409, 23.601], [9.989, 0.66, 21.786], [6.916, 6.265, 17.349], [7.607, 5.096, 14.678], [4.416, 2.408, 23.604], [6.19, 2.378, 19.873], [0.829, 2.421, 19.93], [1.963, 0.705, 19.472], [7.226, 5.912, 23.552], [0.782, 7.687, 17.675], [6.845, 9.007, 17.338], [2.018, 7.66, 21.595], [0.606, 9.411, 22.076], [8.521, 0.66, 23.18], [3.599, 1.033, 16.818], [7.174, 4.186, 19.599], [8.662, 0.255, 14.32], [5.222, 3.505, 14.488], [5.146, 1.608, 13.867], [8.755, 4.458, 18.482], [5.976, 0.778, 17.839], [7.921, 7.558, 16.151], [2.97, 7.652, 14.719], [6.544, 4.096, 13.112], [4.898, 7.607, 18.399], [9.757, 3.372, 15.959], [7.521, 2.242, 16.303], [10.172, 4.967, 13.907], [0.782, 1.109, 15.17], [7.488, 2.412, 13.338], [10.1, 9.248, 14.405], [7.437, 8.08, 11.61], [0.556, 4.516, 15.6], [2.22, 0.36, 15.64], [3.86, 3.874, 16.743], [4.16, 8.993, 15.982], [9.228, 9.283, 16.276]]}, "run_times": ["melt and quench of 2 cells with the learned potential PET-MAD, 64 runs (167 atoms): 2,486 to 5,265 s each on 4 vCPUs (AMD EPYC, Intel Xeon).", "r²SCAN relaxation, 127 runs (167 atoms): 100 to 968 s each on 16 vCPUs (AMD EPYC, Intel Xeon).", "HSE06 single point, 4 runs (167 atoms): 435 to 449 s each on 16 vCPUs (AMD EPYC)."]}